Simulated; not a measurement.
{"formula": "Ti2Mn5FeB2", "space_group": "P4/mbm", "property": "a calculation that gave no result", "of": {"calculation": "magnetocrystalline anisotropy", "settings": {"functional": "r2SCAN", "self-consistent": false}}, "method": {"name": "magnetocrystalline anisotropy, for the crystal as relaxed in r²SCAN", "program": "dft"}, "notes": ["The remaining notes are on the crystal's structure and ground state.", "r²SCAN puts the magnetic metals Cr, Fe and Co too low in energy beside many of their compounds, so one that has been made can seem unstable, most of all where that element is among its competing phases.", "r²SCAN can give a metal moments that are too large, or that the real one lacks, and can choose the wrong order."], "structure": {"cell": {"a": 8.708, "c": 3.101}, "sites": [["Ti", "4g", 0.1722, 0.6722, 0], ["Mn", "2c", 0, 0.5, 0.5], ["Mn", "8j", 0.0694, 0.2131, 0.5], ["Fe", "2a", 0, 0, 0], ["B", "4g", 0.3785, 0.8785, 0]], "relaxed_in": "r²SCAN", "starting_structure": "a calculated one from the Alexandria database"}, "ground_state": {"method": "r²SCAN", "program": "dft", "energy_above_hull_meV_per_atom": 94, "magnetic_order": "ferrimagnetic"}, "notes_on_the_results": {"notes": ["The anisotropy is not settled, since the spins' response to spin–orbit coupling comes out unstable. An unstable response may be the method's fault, or the calculated collinear order may be no minimum."]}, "run_times": {"this_calculation": ["r²SCAN single point with force-theorem magnetic anisotropy, stopped by an error, 3 runs (20 atoms, 162 k-points, spin-polarised): 68 s to 4.6 min each on 16 vCPUs (Intel Xeon), summing to 7.1 min."]}}